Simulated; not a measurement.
{"formula": "OsP2", "space_group": "Pnnm", "property": "relaxed structure and ground state", "method": {"name": "PBE+D3", "program": "dft", "in_general": "The crystal is relaxed with density functional theory in a plane-wave PAW code, using PBE+D3, with spin. That is PBE, a GGA functional, with the D3(BJ) correction for dispersion forces. DFT starts from a learned potential's guess (PET-MAD or PET-OMat) where that lies near the starting structure, and from the starting structure too where the guess goes far. A few collinear magnetic orders are tried wherever a moment survives, and the relaxation keeps the starting symmetry unless such an order lowers it. All this is at 0 K, for perfectly ordered crystals, without zero-point energy, spin–orbit coupling or a Hubbard U."}, "structure": {"cell": {"a": 5.093, "b": 5.89, "c": 2.911}, "sites": [["Os", "2a", 0, 0, 0], ["P", "4g", 0.1616, 0.372, 0]], "relaxed_in": "PBE+D3", "starting_structure": "a measured one from the Crystallography Open Database", "before_relaxation": {"space_group": "Pnnm", "cell": {"a": 5.101, "b": 5.902, "c": 2.918}, "sites": [["Os", "2a", 0, 0, 0], ["P", "4g", 0.1634, 0.3723, 0]]}}, "values": {"volume_Å3_per_atom": 14.55, "density_g_per_cm3": 9.59, "formation_energy_eV_per_atom": -0.61, "band_gap_eV": 0.78, "least_direct_gap_eV": 1.11, "magnetic_order": "none"}, "measured": ["Measured at an unlisted temperature: a = 5.101 Å, b = 5.902 Å and c = 2.918 Å (Acta Chemica Scandinavica A 31, 253, 1977; COD 9009916). The relaxed volume is 0.6% smaller. In the measured cell, the relaxed fractional coordinates put every atom within 0.01 Å of its measured place."], "notes_on_the_results": {"notes": ["Relaxed OsP₂: space group Pnnm, 6 atoms in the primitive cell, 14.55 Å³ per atom, 9.59 g/cm³", "Neighbours: Os has 6 P (2 at 2.34 and 4 at 2.38 Å) and 2 Os at 2.91 Å [OsP₆ octahedron, angles 75 to 105°]. P has 1 P at 2.23 Å and 3 Os (1 at 2.34 and 2 at 2.38 Å).", "Formation energy: −0.610 eV per atom, from hcp Os (space group P6_3/mmc) and black P (space group Cmce; measured enthalpies start from red P or else from white P, which lies higher).", "Magnetism: no moments survive from a start with parallel spins.", "Band gap (PBE+D3): 0.78 eV, indirect, from Γ to a point near k = (0.01, 0.01, 0.17). The least direct gap is 1.11 eV, at a point near k = (0, 0, 0.09). Here k is in the reciprocal axes of the conventional cell."]}, "run_times": {"this_calculation": ["The learned potential PET-MAD, first guess at the structure, which DFT may not use (6 atoms): 11 s on 4 vCPUs (AMD EPYC).", "PBE+D3 single point, 3 runs (6 atoms): from 6 s (108 k-points, spin-polarised) to 8 s (480 k-points) on 4 vCPUs (Intel Xeon), summing to 20 s.", "PBE+D3 relaxation (6 atoms, 216 k-points, 6 steps): 9 s on 4 vCPUs (Intel Xeon).", "PBE+D3 single point with band energies, 3 runs (6 atoms, 270 k-points): from 6 s (bands at 48 k-points) to 10 s (bands at 256 k-points) on 4 vCPUs (Intel Xeon), summing to 22 s.", "s-dftd3, D3 dispersion energies at several volumes (6 atoms): 1 s on 4 vCPUs (AMD EPYC).", "Together these used 4.2 vCPU-minutes."]}}